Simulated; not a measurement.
{"formula": "HfTiNb3", "space_group": "Cmcm", "property": "orbital make-up of the electronic states", "method": {"name": "r²SCAN, with Löwdin's projections of the states", "program": "our DFT code", "known_error": "In our tests on 61 crystals, our DFT code and VASP agreed within 0.05 eV on a centre and 1 point on a share nine times in ten, but another choice of orbitals often changes a share by 10 to 60% of itself, and typically moves a centre by 0.1 eV, or by 0.3 for an early metal's d and 0.7 for a metal's p."}, "notes": ["Our DFT code projects the states on free atoms' orbitals, made orthogonal by Löwdin's method, and our own script averages over energy, so counts and shares are approximate.", "A shell's centre is the mean energy of the middle 80% of its filled states, over all its element's atoms, and its marks are the means around their 10% and 90% points. Its count includes its share of the bonds, so a formally empty shell has one too.", "Energies are from the Fermi level, and states are counted down to −17 eV. A shell may have gaps between its marks, so its centre is a mean and needn't be a level. Weight in a distant band can pull a mark far out, and the centre too.", "Densities of states are of both spins, and are converged to about 5%, except beside narrow peaks and in dips. Those at the Fermi level are averaged over about 0.1 eV, so beside a steep edge they take in its tail.", "The rest of the states lies in shells that aren't named, such as most elements' outer s, or in no orbital, as between the atoms. Most metals' empty p shells aren't projected on, so their neighbours' counts and shares take in part of that weight.", "These states are calculated without spin–orbit coupling, which would split Hf 5d.", "The remaining notes are on the crystal's structure and ground state.", "r²SCAN can give a metal moments that are too large, or that the real one lacks, and can choose the wrong order."], "structure": {"cell": {"a": 4.706, "b": 16.507, "c": 4.798}, "sites": [["Hf", "4c", 0, 0.0532, 0.25], ["Ti", "4c", 0, 0.2486, 0.25], ["Nb", "4c", 0, 0.443, 0.25], ["Nb", "4c", 0, 0.6559, 0.25], ["Nb", "4c", 0, 0.8489, 0.25]], "relaxed_in": "r²SCAN", "starting_structure": "a calculated one from the Alexandria database"}, "values": {"filled_shells": {"Hf 5d": {"electrons_per_atom": 3.0, "centre_eV": -1.63, "lower_mark_eV": -3.2, "upper_mark_eV": -0.3}, "Ti 3d": {"electrons_per_atom": 2.8, "centre_eV": -1.21, "lower_mark_eV": -2.8, "upper_mark_eV": -0.2}, "Nb 4d": {"electrons_per_atom": 4.3, "centre_eV": -1.56, "lower_mark_eV": -3.1, "upper_mark_eV": -0.3}}, "states_at_the_fermi_level_per_eV_per_atom": 1.51, "mean_states_per_eV_per_atom_in_ranges_from_the_fermi_level": {"−1.5 to 0 eV": 1.49, "−0.3 to 0 eV": 1.53, "0 to 0.3 eV": 1.51, "0 to 1.5 eV": 0.86}, "shares_at_the_fermi_level_percent": {"Nb 4d": 51, "Ti 3d": 18, "Hf 5d": 16, "the rest": 15}, "states_at_the_fermi_level_per_eV_per_atom_of_its_element": {"Hf 5d": 1.2, "Ti 3d": 1.37, "Nb 4d": 1.29}}, "ground_state": {"method": "r²SCAN", "program": "our DFT code", "energy_above_hull_meV_per_atom": 108, "magnetic_order": "antiferromagnetic"}, "notes_on_the_results": {"notes": ["Within 1.5 eV of the Fermi level the density of states, per eV and atom and averaged over about 0.1 eV, is highest (1.78) at −1.20 eV. It stays above half of that from −1.58 to +0.68 eV, which reaches beyond those 1.5 eV. Within 1.5 eV of the Fermi level it is lowest (0.30) at +1.45 eV."]}, "run_times": {"this_property": ["Our DFT code, r²SCAN single point with density of states (10 atoms, 8×8×8 k-mesh, 3,150-point k-mesh for the density of states, spin-polarised): 5.0 min on 16 vCPUs (Intel Xeon)."]}}